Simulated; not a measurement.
{"formula": "Sr8Pd2P", "space_group": "C2/m", "property": "Bader charges", "method": {"name": "r²SCAN+rVV10, with Bader's analysis of the density", "program": "our DFT code", "known_error": "In our tests on over 100 crystals, our DFT code's and VASP's mean charges of an element differed by 0.01 e in the median, and by about 0.3 e at most, in perchlorates, where our DFT code's match a calculation with all the electrons."}, "notes": ["Sites are numbered by element in the order of the structure's list, and are given only where an element's atoms differ by 0.05 e or more.", "A Bader charge is not an oxidation state: in a salt it's usually smaller, and in an alloy it also counts how the atoms share the space.", "Our own script averages the atoms' charges, and gives any maximum of the density on a bond between two like atoms of a non-metal or metalloid to those atoms.", "Electrons between the atoms, as in an electride, count as an atom's unless the density has a maximum there."], "values": {"mean_charges_e": {"Sr": 0.91, "Pd": -2.55, "P": -2.15}, "charges_of_unlike_sites_e": {"Sr1": 0.9, "Sr2": 0.81, "Sr3": 0.96}, "mean_basin_volumes_Å3": {"Sr": 36.0, "Pd": 61.0, "P": 45.3}}, "structure": {"cell": {"a": 12.996, "b": 9.637, "c": 7.409, "beta": 101.17}, "sites": [["Sr", "4i", 0.1719, 0, 0.3168], ["Sr", "4i", 0.4275, 0, 0.7321], ["Sr", "8j", 0.1313, 0.1921, 0.8176], ["Pd", "4i", 0.3278, 0, 0.0594], ["P", "2a", 0, 0, 0]], "relaxed_in": "r²SCAN+rVV10", "starting_structure": "a calculated one from the Alexandria database"}, "ground_state": {"method": "r²SCAN+rVV10", "program": "our DFT code", "energy_above_hull_meV_per_atom": 116, "magnetic_order": "none"}, "run_times": {"this_property": ["Our DFT code, r²SCAN+rVV10 single point with Bader charges (11 atoms, 192 k-points): 15 s on 16 vCPUs (AMD EPYC)."]}}